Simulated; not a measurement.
{"formula": "ZrTaCo4", "space_group": "F-43m", "property": "relaxed structure and formation energy", "method": {"name": "r²SCAN", "program": "dft", "known_error": "On magnetic metals in our tests, it missed measured formation enthalpies by 0.08 eV per atom and volumes by 2% on average. Its competing phases and elements may have used any of our builds. Put on one zero, their energies agreed within 0.13 meV per atom in nine of ten, but about one magnetic run in fifty ended in another state."}, "notes": ["A learned potential took the relaxation's first steps, and DFT finished it. No distortion of lower symmetry was looked for, except any that an order of spins or orbitals brings, so the crystal may be unstable against one.", "The values with spin–orbit coupling rest on a further run, with no atom moved and the spins started along c. All the others leave it out.", "The hull is built from a list of measured and predicted phases of these elements, in the same method. Most of those were relaxed by a learned potential and then loosely by DFT, which in a few left the potential's cell as it was.", "In our tests the cohesive energies of 22 transition metals missed by 0.4 eV per atom on average, and a compound carries its elements' errors in proportion.", "The states at the Fermi level are averaged over about 0.1 eV.", "The formation energy is relative to ω-Zr (lower in r²SCAN than its usual form), bcc Ta and ferromagnetic fcc Co (lower in r²SCAN than its usual form).", "Our list of phases has no other structure of this formula, so none was compared.", "The relaxed crystal is itself among the listed phases, one from the Materials Project.", "r²SCAN puts the magnetic metals Cr, Fe and Co too low in energy beside many of their compounds, so one that has been made can seem unstable, most of all where that element is among its competing phases. In our tests, the formation energies of CoSb, Co₂P, Zr₂Co, HfCo₂, FeGe, FeSi and Cr₃Si lay about 0.1 to 0.2 eV per atom above measured ones, but those of Pt's alloys with Cr or Fe (CrPt₃, FePt, FePt₃ and Fe₃Pt) lay about as far below.", "r²SCAN can give a metal moments that are too large, or that the real one lacks, and can choose the wrong order."], "values": {"formation_energy_eV_per_atom": -0.115, "energy_above_hull_meV_per_atom": 96, "cohesive_energy_eV_per_atom": 5.54, "band_gap_eV": 0.0, "states_at_fermi_level_per_eV_per_atom": 0.82, "unenhanced_sommerfeld_coefficient_mJ_per_K2_per_mol_of_atoms": 1.94, "density_g_per_cm3": 10.52, "volume_Å3_per_atom": 13.36, "magnetic_order": "ferromagnetic", "kind_of_order_is_decided_in_this_method": true, "net_moment_μB_per_formula_unit": 4.97, "formation_energy_with_spin_orbit_eV_per_atom": -0.118, "band_gap_with_spin_orbit_eV": 0.0, "states_at_fermi_level_with_spin_orbit_per_eV_per_atom": 0.87, "dimensions_of_bonding": 3, "is_polar": false, "nearest_neighbours_Å": {"Co–Co": 2.41, "Ta–Co": 2.84, "Zr–Co": 2.84}, "neighbours": {"Zr": "12 Co at 2.84 Å and 4 Ta at 2.96 Å", "Ta": "12 Co at 2.84 Å and 4 Zr at 2.96 Å", "Co": "6 Co (3 at 2.41 and 3 at 2.43 Å), 3 Ta at 2.84 Å and 3 Zr at 2.84 Å [icosahedron]"}, "lowest_mixture_of_other_formulas": [{"formula": "Zr6Co23", "space_group": "Fm-3m", "share_of_atoms": 0.569, "formation_energy_eV_per_atom": -0.195, "structure_is_from": "the Materials Project"}, {"formula": "TaCo", "space_group": "Pm-3m", "share_of_atoms": 0.333, "formation_energy_eV_per_atom": -0.207, "structure_is_from": "the Materials Project"}, {"formula": "ZrCo", "space_group": "Pm-3m", "share_of_atoms": 0.098, "formation_energy_eV_per_atom": -0.318, "structure_is_from": "the Materials Project"}], "energy_above_that_mixture_meV_per_atom": 96}, "structure": {"cell": {"a": 6.844}, "sites": [["Zr", "4a", 0, 0, 0], ["Ta", "4c", 0.25, 0.25, 0.25], ["Co", "16e", 0.6247, 0.6247, 0.6247]], "relaxed_in": "r²SCAN", "before_relaxation": {"source": "a calculated one from the Materials Project", "space_group": "F-43m", "cell": {"a": 6.831}, "sites": [["Zr", "4a", 0, 0, 0], ["Ta", "4c", 0.25, 0.25, 0.25], ["Co", "16e", 0.6249, 0.6249, 0.6249]]}}, "run_times": {"relaxation_and_ground_state": ["The learned potential PET-OMat, first guess at the structure, which DFT may not use (6 atoms): 10 s on 4 vCPUs (Intel Xeon).", "r²SCAN single point, 13 runs: from 4 s (6 atoms, 5×5×5 k-mesh, spin-polarised) to 67 s (6 atoms, 1,152 k-points, spin-polarised) on 4 vCPUs, summing to 6.0 min.", "r²SCAN relaxation, 2 runs (spin-polarised): 13 s (6 atoms, 8×8×8 k-mesh, 5 steps) and 41 s (12 atoms, 256 k-points, 7 steps) on 4 vCPUs (Intel Xeon 6975P-C).", "r²SCAN relaxation (6 atoms, 8×8×8 k-mesh, spin-polarised, 7 steps): 15 s on 16 vCPUs (AMD EPYC).", "r²SCAN single point with band energies (6 atoms, 10×10×10 k-mesh, bands at 108 k-points, spin-polarised): 37 s on 4 vCPUs (Intel Xeon 6975P-C).", "r²SCAN single point with density of states (6 atoms, 6×6×6 k-mesh, 12×12×12 k-mesh for the density of states, spin-polarised): 21 s on 4 vCPUs (Intel Xeon 6975P-C).", "r²SCAN+SOC single point with density of states (6 atoms, 6×6×6 k-mesh, 12×12×12 k-mesh for the density of states): 69 s on 4 vCPUs (Intel Xeon 6975P-C).", "Together these used 41 vCPU-minutes."]}}